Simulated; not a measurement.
{"formula": "SrCa2Te3", "space_group": "P-3m1", "property": "refractive index and optical absorption", "method": {"name": "r²SCAN+rVV10 by independent particles, moved to HSE06's gap, without excitons, local fields, phonons or spin–orbit coupling", "program": "dft", "known_error": "In our tests on 54 crystals with direct gaps over 1.2 eV, it missed the refractive index measured below the gap by 3% on average, while Abbe numbers were about a quarter too high, and absorption near the edge was often only half the measured."}, "notes": ["The onsets share the error of HSE06's gap. In our tests on 150 semiconductors to which it gave 1 to 4 eV, HSE06 missed the measured gap by 0.3 eV on average, and was up to about 1 eV too narrow in ionic ones.", "The remaining notes are on the crystal's structure and ground state.", "The gap in r²SCAN+rVV10 is typically 20 to 30% too narrow, by our tests.", "With spin–orbit coupling a gap in r²SCAN+rVV10 is usually too narrow, so it needn't be nearer the real one than the gap without."], "caution": "Some of these results are doubtful; see the notes after them.", "structure": {"cell": {"a": 4.564, "c": 11.18}, "sites": [["Sr", "1a", 0, 0, 0], ["Ca", "2d", "1/3", "2/3", 0.3384], ["Te", "1b", 0, 0, 0.5], ["Te", "2d", "1/3", "2/3", 0.8222]], "relaxed_in": "r²SCAN+rVV10", "starting_structure": "a calculated one from the Open Quantum Materials Database"}, "values": {"refractive_index_at_long_wavelengths": 2.39, "electronic_permittivity": 5.71, "refractive_index_at_589_nm": 2.56, "birefringence_at_long_wavelengths": 0.002, "birefringence_at_589_nm": 0.004, "abbe_number": null, "onset_of_direct_absorption_at_1_per_μm_eV": 3.35, "onset_above_band_gap_eV": 1.04, "onset_of_direct_absorption_at_10_per_μm_eV": 3.46, "direct_absorption_at_589_nm_per_μm": 0, "efficiency_of_an_ideal_solar_cell_0.5_μm_thick_by_direct_absorption_percent": 1.3}, "ground_state": {"method": "r²SCAN+rVV10", "program": "dft", "energy_above_hull_meV_per_atom": 6, "magnetic_order": "none"}, "notes_on_the_results": {"notes": ["Every transition is moved up by 0.45 eV, which makes the least direct gap 3.35 eV, as in HSE06. The band gap in HSE06 is 2.31 eV, and without phonons nothing is absorbed between the two.", "The transition across r²SCAN+rVV10's least direct gap, at M, is allowed: its Kane energy 2|p|²/m is 4.34 eV, as a mean over polarisations (3.9 across c and 5.3 along c). That is summed over the 2 transitions within about 0.03 eV of the lowest.", "The polarisations' onsets lie close together: their spread, from where one reaches 1 per μm to where all do, is 0.01 eV.", "Up to 10 eV, the mean ε₂, smoothed by 0.1 eV, has peaks of 10 at 5.9 eV and 8.2 at 7.3 eV.", "The mean index rises by 0.1500 from 656 to 486 nm, for an Abbe number of 10.4, which doesn't count, since with phonons the crystal would absorb some of that light across its indirect gap.", "Sunlight (AM1.5G) offers 8.8 mA/cm² above the band gap of 2.31 eV, of which a film 500 nm thick on a mirror, with no reflection at its front, absorbs 0.7 by direct transitions. With only the radiative loss of a perfect absorber with that gap, a film's efficiency would be 1.3%. With so indirect a gap a real film also absorbs with a phonon's help, as silicon does, and could be far more efficient.", "Spin–orbit coupling, which is left out, narrows the least direct gap by 0.22 eV, and may move the onsets by as much. A solar cell's efficiency could be far from this one."]}, "run_times": {"this_property": ["HSE06 single point with band energies (6 atoms, 50 k-points, bands at 1 k-point): 10 s on 16 vCPUs (AMD EPYC).", "r²SCAN+rVV10 single point with independent-particle optics (6 atoms, 72 k-points, 90 bands, k·p interpolation between the k-points): 53 s on 4 vCPUs (AMD EPYC).", "r²SCAN+rVV10 single point with independent-particle optics (6 atoms, 72 k-points, 1 k-point for the optics, 30 empty bands): 16 s on 4 vCPUs (AMD EPYC).", "Together these used 7.3 vCPU-minutes."]}}